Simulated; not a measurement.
{"formula": "K3CaHP2O8", "space_group": "C2/m", "property": "Seebeck coefficient against doping and temperature", "of": {"carriers": "holes"}, "method": {"name": "Boltzmann equation at a constant relaxation time, on r²SCAN's bands with spin–orbit coupling", "program": "The DFT code and BoltzTraP2 26.3.1", "known_error": "In our only tests with gaps over 1 eV in r²SCAN, on three oxides and TiCoSb, whose gaps reach 2.2 eV, it fell short of all 14 measured coefficients, typically by a third."}, "notes": ["BoltzTraP2 interpolated the bands from 157 k-points that symmetry leaves distinct, and misses further points near the edges by about 1 meV.", "Each mass is that of one parabolic band with as many holes and the same conductivity or Seebeck coefficient.", "The values without an axis are for grains of all orientations side by side. In so low a symmetry the axes are the conductivity's principal ones, which are found anew at each doping and temperature.", "While one sign of carrier conducts, the coefficient depends on how the relaxation time changes with energy, and not on its length. The second set of values has scattering in proportion to the density of states, which in doped crystals missed measurements by more, nearly always falling short, and sometimes had the wrong sign.", "Doping only moves the Fermi level in the static crystal's bands, which is crude at 10²¹ per cm³. Phonon drag and polarons are left out, and whether the crystal can be so doped or so heated isn't calculated.", "The remaining notes are on the crystal's structure and ground state.", "The gap in r²SCAN is typically 20 to 30% too narrow, by our tests."], "caution": "Some of these results are doubtful; see the notes after them.", "values": {"net_doping_per_cm3": [1e+18, 1e+19, 1e+20, 1e+21], "seebeck_coefficient_microvolt_per_K": {"300 K": [680, 482, 286, 118], "600 K": [783, 585, 388, 202], "900 K": [843, 645, 447, 254]}, "seebeck_coefficient_with_scattering_by_density_of_states_microvolt_per_K": {"300 K": [633, 434, 236, 52], "600 K": [714, 515, 318, 127], "900 K": [774, 575, 377, 184]}, "seebeck_coefficient_by_axis_microvolt_per_K": {"best conducting": {"300 K": [686, 488, 292, 120], "600 K": [774, 576, 378, 188], "900 K": [826, 628, 430, 235]}, "second": {"300 K": [661, 463, 266, 94], "600 K": [767, 569, 372, 190], "900 K": [836, 637, 440, 249]}, "third": {"300 K": [881, 683, 477, 225], "600 K": [894, 696, 497, 292], "900 K": [913, 715, 516, 316]}}, "conductivity_over_relaxation_time_1e18_per_ohm_m_s": {"300 K": [0.0076, 0.076, 0.74, 6.1], "600 K": [0.005, 0.05, 0.5, 4.4], "900 K": [0.0036, 0.036, 0.35, 3.3]}, "conductivity_over_relaxation_time_by_axis_1e18_per_ohm_m_s": {"best conducting": {"300 K": [0.012, 0.12, 1.2, 10], "600 K": [0.0077, 0.077, 0.76, 6.7], "900 K": [0.0052, 0.052, 0.51, 4.7]}, "second": {"300 K": [0.01, 0.1, 1.0, 7.0], "600 K": [0.0058, 0.058, 0.57, 4.8], "900 K": [0.0039, 0.039, 0.39, 3.6]}, "third": {"300 K": [0.00066, 0.0067, 0.073, 1.4], "600 K": [0.0015, 0.015, 0.15, 1.7], "900 K": [0.0016, 0.016, 0.16, 1.7]}}, "fermi_level_below_the_valence_band_top_eV": {"300 K": [-0.15, -0.09, -0.03, 0.06], "600 K": [-0.36, -0.24, -0.12, 0.01], "900 K": [-0.6, -0.42, -0.24, -0.06]}, "conductivity_mass_in_electron_masses": {"300 K": [3.7, 3.7, 3.8, 4.6], "600 K": [5.6, 5.6, 5.7, 6.4], "900 K": [7.9, 7.9, 8.0, 8.5]}, "seebeck_mass_in_electron_masses": {"300 K": [4.3, 4.3, 4.2, 4.4], "600 K": [4.7, 4.7, 4.7, 4.9], "900 K": [5.0, 5.0, 5.0, 5.0]}, "highest_power_factor_over_relaxation_time_1e10_W_per_m_K2_s": {"300 K": 8.8, "600 K": 18, "900 K": 21}, "doping_at_that_power_factor_per_cm3": {"300 K": 6e+20, "600 K": 1e+21, "900 K": 1e+21}, "seebeck_coefficient_at_that_power_factor_microvolt_per_K": {"300 K": 150, "600 K": 202, "900 K": 254}, "gap_of_these_bands_eV": 5.85}, "structure": {"cell": {"a": 9.881, "b": 5.725, "c": 7.398, "beta": 94.57}, "sites": [["K", "2a", 0, 0, 0], ["K", "4i", 0.331, 0, 0.3125], ["Ca", "2c", 0, 0, 0.5], ["H", "2b", 0, 0.5, 0], ["P", "4i", 0.3396, 0, 0.7529], ["O", "4i", 0.1847, 0, 0.7204], ["O", "4i", 0.3789, 0, 0.9627], ["O", "8j", 0.099, 0.2801, 0.3281]], "relaxed_in": "r²SCAN", "starting_structure": "a calculated one from the Materials Project"}, "ground_state": {"method": "r²SCAN", "program": "dft", "energy_above_hull_meV_per_atom": 0, "magnetic_order": "none"}, "notes_on_the_results": {"notes": ["The bands have a gap of 5.85 eV, against a gap of 5.85 eV without spin–orbit coupling.", "Within 0.3 eV of their top, the valence bands have maxima at Γ (one valley), at the zone-boundary point k = (0, 0, 0.5) (one valley, 0.12 eV lower), at the zone-boundary point k = (1, 0, 0) (one valley, 0.20 eV lower), at the zone-boundary point k = (0, 0, 0.5) (one valley, 0.20 eV lower) and further off at other points. Here k is in the reciprocal axes of the conventional cell. Valleys with a barrier of under 15 meV between them count as one.", "The highest power factor is sought among the dopings of 10¹⁷ to 10²¹ per cm³ that give the coefficient the carriers' own sign, and leave the Fermi level within 0.5 eV of the gap. At 600 and 900 K it is still rising at one of those limits."]}, "run_times": {"this_property": ["r²SCAN+SOC single point with band energies, 3 runs (15 atoms, 48 k-points): from 13 s (bands at 57 k-points) to 25 s (bands at 87 k-points) on 16 vCPUs (AMD EPYC), summing to 52 s.", "BoltzTraP2, band interpolation and Boltzmann transport (15 atoms, 7 bands, 157 irreducible k-points): 6 s on 4 vCPUs (AMD EPYC).", "BoltzTraP2, band interpolation and search for valleys (15 atoms, 7 bands, 157 irreducible k-points): 3 s on 4 vCPUs (AMD EPYC).", "Together these used 14 vCPU-minutes."]}}